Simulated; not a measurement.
{"formula": "Sr3SnO", "space_group": "Pm-3m", "property": "orbital make-up of the electronic states", "method": {"name": "r²SCAN+rVV10, with Löwdin's projections of the states", "program": "our DFT code", "known_error": "In our tests on 61 crystals, our DFT code and VASP agreed within 0.05 eV on a centre and 1 point on a share nine times in ten, but another choice of orbitals often changes a share by 10 to 60% of itself, and typically moves a centre by 0.1 eV, or by 0.3 for an early metal's d and 0.7 for a metal's p."}, "notes": ["Our DFT code projects the states on free atoms' orbitals, made orthogonal by Löwdin's method, and our own script averages over energy, so counts and shares are approximate.", "A shell's centre is the mean energy of the middle 80% of its filled states, over all its element's atoms, and its marks are the means around their 10% and 90% points. Its count includes its share of the bonds, so a formally empty shell has one too.", "What a shell has below the lowest energy that is counted, as in the 2s bands of N, O and F, is left out, so its count can be short.", "Energies are from the Fermi level, and states are counted down to −12 eV, or −17 for Sn 5s. A shell may have gaps between its marks, so its centre is a mean and needn't be a level. Weight in a distant band can pull a mark far out, and the centre too.", "Densities of states are of both spins, and are converged to about 5%, except beside narrow peaks and in dips. Those at the Fermi level are averaged over about 0.1 eV, so beside a steep edge they take in its tail.", "The rest of the states lies in shells that aren't named, such as most elements' outer s, or in no orbital, as between the atoms. Most metals' empty p shells aren't projected on, so their neighbours' counts and shares take in part of that weight.", "The empty d shell of Sr is projected on for the shares, and not for the counts.", "The d shell of Sr is wide enough to take in part of the neighbours' states, so its weight at the Fermi level can be too high.", "These states are calculated without spin–orbit coupling, which would split Sn 5p."], "caution": "The crystal's structure or ground state is in some doubt; see the notes after the results.", "values": {"filled_shells": {"Sn 5s": {"electrons_per_atom": 1.7, "centre_eV": -6.89, "lower_mark_eV": -7.2, "upper_mark_eV": -6.3}, "Sn 5p": {"electrons_per_atom": 4.5, "centre_eV": -1.5, "lower_mark_eV": -2.3, "upper_mark_eV": -0.9}, "O 2p": {"electrons_per_atom": 5.4, "centre_eV": -4.5, "lower_mark_eV": -5.0, "upper_mark_eV": -4.0}}, "states_at_the_fermi_level_per_eV_per_atom": 0.003, "mean_states_per_eV_per_atom_in_ranges_from_the_fermi_level": {"−1.5 to 0 eV": 0.39, "−0.3 to 0 eV": 0.01, "0 to 0.3 eV": 0.013, "0 to 1.5 eV": 0.26}, "shares_at_the_fermi_level_percent": {"Sr 4d": 58, "Sn 5p": 35, "the rest": 6}, "states_at_the_fermi_level_per_eV_per_atom_of_its_element": {"Sr 4d": 0.003, "Sn 5s": 0.0, "Sn 5p": 0.006, "O 2p": 0.0}}, "structure": {"cell": {"a": 5.122}, "sites": [["Sr", "3c", 0, 0.5, 0.5], ["Sn", "1a", 0, 0, 0], ["O", "1b", 0.5, 0.5, 0.5]], "relaxed_in": "r²SCAN+rVV10", "starting_structure": "a calculated one from the Materials Project"}, "ground_state": {"method": "r²SCAN+rVV10", "program": "our DFT code", "energy_above_hull_meV_per_atom": 0, "magnetic_order": "none"}, "notes_on_the_results": {"notes": ["Within 1.5 eV of the Fermi level the density of states, per eV and atom and averaged over about 0.1 eV, is highest (1.27) at −1.15 eV. It stays above half of that from −1.33 to −0.93 eV. Within 1.5 eV of the Fermi level it is lowest (0.003) at the Fermi level.", "The remaining notes are on the crystal's structure and ground state.", "The ground state's bands, in r²SCAN+rVV10, touch or overlap only slightly, and that functional can close a real gap."]}, "run_times": {"this_property": ["Our DFT code, r²SCAN+rVV10 single point with density of states, 2 runs (5 atoms, 7×7×7 k-mesh, 13×13×13 k-mesh for the density of states): 11 to 19 s each on 4 vCPUs (AMD EPYC).", "Of these, the runs added for the analysis of the shells used 44 vCPU-seconds.", "Of these, the runs added for the analysis of the Fermi level used 76 vCPU-seconds."]}}